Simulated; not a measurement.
{"material": "amorphous B₅₆Ca₃₈Al₆ oxide", "family": "silicate glasses and oxynitrides", "design": {"base": "B", "second": "Al", "second_percent": 6, "third": "Ca", "third_percent": 38, "fourth": null, "fourth_percent": 0, "nitrogen": 0}, "nominal_atomic_percent": {"Al": 2.6, "B": 24.24, "Ca": 16.45, "O": 56.71}, "method": "One cell of this glass, which learned potentials quenched from the melt and DFT then relaxed. One cell's values scatter about the glass's. Springs kept the hot anions from pairing. So fast a quench leaves more disorder than a real glass has, and the composition may really crystallise or unmix. VASP then calculated the cells in r²SCAN+rVV10 at one k-point, without spin. A cell counts as relaxed if no force is over 0.15 eV/Å. A learned potential proposes how the ions follow a strain or a field, and directions in which it slides are pinned. That can leave one cell's modulus a fifth too high. The moduli are Voigt's averages, an upper bound. Neighbours are counted within 1.32 times the cation's usual distance to its three nearest anions, and their means are over the cations. The mean bond length averages each kind of bond's median. The formation energy is from the elements' crystals and molecules, whose runs had their own cutoff and k-meshes, with no correction. The electrons' responses are plain r²SCAN's. The spectrum is of independent electrons on a finer mesh, with the empty bands raised by HSE06's shift. Tauc's line is fitted where α is 30,000 to 200,000 per cm, and no gap is given where it ends well below the cells' lowest transitions. The index is at 633 nm, from ε∞ in a finite field, with that spectrum's dispersion.", "check_against_measurements": {"summary": "Against measurements on dense films and bulk glasses of oxides and oxynitrides, this method's mean error, and its root-mean-square error in a change, were: density 1% low and 5% (45 cases); Young's modulus 18% low and 21% (29 cases); index 1% high and 3% (34 cases); dielectric constant κ 3% low and 37% (76 cases); Tauc gap 13% low and 23% (31 cases, and 1 with no value). Over amorphous materials of all sorts, they were 1% high and 2% for 50 bond lengths, and 1% high and 13% for 53 coordination numbers. No formation energy or thermal conductivity was compared.", "properties": {"density": {"bar": "met", "least_change_taken_as_resolved": "12%"}, "Young's modulus": {"bar": "missed, with an error in a change of 21% (23% among films), against a bar of 11% and 64% for predicting no change", "least_change_taken_as_resolved": "26%"}, "refractive index": {"bar": "missed, with an error in a change of 4.1% among films, against a bar of 3.5% and 19% for predicting no change", "least_change_taken_as_resolved": "7%"}, "dielectric constant κ": {"bar": "missed, with an error in a change of 37% (45% among films), against a bar of 15% and 90% for predicting no change", "least_change_taken_as_resolved": "57%"}, "Tauc gap": {"bar": "missed, with an error in a change of 23%, against a bar of 9% and 39% for predicting no change", "least_change_taken_as_resolved": "26%"}, "mean bond length": {"bar": "missed, with an error in a change of 2.7% among films, against a bar of 2% and 22% for predicting no change", "least_change_taken_as_resolved": "4%"}, "mean coordination number": {"bar": "missed, with an error in a change of 13% (15% among films), against a bar of 10% and 69% for predicting no change", "least_change_taken_as_resolved": "17%"}}}, "atoms_in_the_cell": {"Al": 2, "B": 24, "Ca": 16, "O": 55}, "density_g_per_cm3": 2.635, "youngs_modulus_gpa": 56.46, "mean_coordination": 4.548, "mean_bond_length_angstrom": 1.952, "formation_energy_ev_per_atom": -2.923, "static_dielectric_constant": 8.653, "refractive_index": 1.635, "tauc_gap_ev": 6.147, "bulk_modulus_gpa": 55.232, "shear_modulus_gpa": 21.231, "electronic_dielectric_constant": 2.63, "hse06_gap_between_levels_at_gamma_ev": 5.908, "failures": [], "structure_from_the_learned_potential": {"cubic_cell_side_angstrom": 10.513, "positions_angstrom": {"Al": [[6.64, 8.76, 2.333], [9.286, 4.299, 4.951]], "B": [[5.727, 4.997, 9.793], [3.214, 7.584, 0.316], [2.973, 1.119, 9.173], [10.345, 6.051, 6.999], [7.204, 2.908, 10.364], [9.078, 10.433, 7.817], [0.569, 0.468, 9.115], [3.124, 10.209, 6.996], [6.248, 4.294, 5.597], [9.264, 2.017, 6.561], [4.439, 4.328, 3.91], [9.464, 6.607, 0.532], [6.812, 10.369, 4.659], [1.785, 1.327, 5.577], [9.166, 5.522, 2.763], [10.216, 7.358, 4.104], [3.152, 5.236, 10.143], [7.329, 5.523, 1.068], [2.243, 2.793, 7.45], [5.346, 9.141, 10.513], [1.796, 1.002, 3.1], [7.155, 9.215, 6.738], [9.135, 1.973, 9.003], [4.469, 7.271, 2.541]], "Ca": [[3.09, 10.251, 1.104], [10.405, 9.06, 1.726], [0.217, 2.601, 1.106], [1.243, 8.067, 8.89], [4.752, 2.739, 8.169], [7.791, 4.58, 7.817], [7.921, 7.605, 8.979], [6.777, 6.919, 4.689], [2.12, 8.667, 4.739], [4.039, 3.053, 1.197], [9.512, 0.483, 4.119], [7.805, 0.295, 0.547], [7.216, 2.937, 3.047], [4.774, 7.699, 8.176], [1.959, 6.068, 2.267], [2.089, 5.284, 5.614]], "O": [[6.494, 3.612, 9.415], [8.318, 9.274, 7.49], [6.114, 5.946, 8.848], [2.617, 0.239, 5.758], [3.02, 6.572, 9.675], [6.759, 10.353, 6.054], [0.936, 6.772, 4.163], [9.185, 6.318, 7.639], [7.244, 0.916, 3.959], [9.14, 2.735, 7.737], [0.002, 1.663, 9.442], [8.399, 0.751, 8.814], [3.959, 6.847, 1.306], [3.18, 4.742, 3.673], [5.491, 9.667, 1.285], [4.065, 8.659, 10.174], [1.845, 0.162, 9.542], [1.015, 6.71, 7.137], [1.311, 1.589, 4.316], [6.588, 9.167, 4.039], [2.299, 4.625, 0.471], [6.129, 3.464, 6.605], [9.081, 6.518, 3.903], [8.241, 6.026, 0.143], [2.43, 2.422, 8.759], [6.514, 8.021, 6.723], [2.191, 1.8, 2.081], [9.675, 4.252, 3.229], [5.199, 4.994, 4.963], [5.078, 3.358, 3.23], [3.922, 1.301, 10.179], [8.589, 2.765, 10.124], [3.647, 0.563, 7.906], [6.659, 2.327, 0.924], [4.316, 4.537, 9.77], [1.361, 2.062, 6.634], [1.999, 8.15, 0.767], [5.845, 7.214, 2.624], [3.641, 7.654, 3.512], [10.394, 10.003, 8.445], [9.4, 0.659, 6.593], [6.307, 9.089, 9.604], [1.798, 10.166, 3.011], [8.156, 8.844, 1.563], [10.023, 6.13, 1.708], [10.102, 8.709, 4.123], [9.732, 0.802, 1.865], [7.781, 5.264, 2.324], [3.005, 3.753, 6.936], [10.37, 4.949, 6.11], [6.101, 5.163, 0.674], [9.973, 7.565, 10.285], [3.044, 8.874, 7.084], [7.538, 4.723, 5.201], [9.221, 2.582, 5.326]]}}, "structure_relaxed_by_dft": {"cubic_cell_side_angstrom": 10.495, "positions_angstrom": {"Al": [[6.694, 8.686, 2.31], [9.265, 4.286, 4.929]], "B": [[5.706, 4.993, 9.752], [3.203, 7.572, 0.346], [2.975, 1.108, 9.194], [10.305, 6.067, 6.963], [7.189, 2.915, 10.342], [9.072, 10.412, 7.802], [0.574, 0.465, 9.128], [3.102, 10.191, 7.001], [6.218, 4.265, 5.586], [9.265, 2.012, 6.538], [4.412, 4.317, 3.905], [9.47, 6.567, 0.498], [6.855, 10.34, 4.62], [1.774, 1.346, 5.585], [9.144, 5.511, 2.744], [10.175, 7.345, 4.086], [3.126, 5.223, 10.109], [7.316, 5.508, 1.039], [2.219, 2.818, 7.477], [5.347, 9.127, 0.015], [1.782, 1.018, 3.103], [7.126, 9.213, 6.722], [9.13, 1.983, 8.987], [4.462, 7.248, 2.582]], "Ca": [[3.104, 10.234, 1.145], [10.403, 9.035, 1.679], [0.211, 2.632, 1.105], [1.262, 8.053, 8.855], [4.734, 2.722, 8.158], [7.784, 4.576, 7.795], [7.921, 7.616, 8.983], [6.75, 6.893, 4.723], [2.075, 8.657, 4.752], [4.014, 3.074, 1.209], [9.507, 0.472, 4.1], [7.793, 0.3, 0.555], [7.206, 2.936, 3.039], [4.751, 7.698, 8.182], [1.928, 6.048, 2.256], [2.075, 5.278, 5.595]], "O": [[6.476, 3.616, 9.389], [8.297, 9.261, 7.47], [6.097, 5.949, 8.81], [2.597, 0.248, 5.766], [3.01, 6.569, 9.67], [6.749, 10.347, 6.01], [0.916, 6.758, 4.139], [9.136, 6.334, 7.591], [7.226, 0.917, 3.9], [9.138, 2.737, 7.714], [0.01, 1.669, 9.435], [8.389, 0.756, 8.802], [3.934, 6.827, 1.347], [3.15, 4.72, 3.648], [5.523, 9.625, 1.313], [4.057, 8.643, 10.196], [1.845, 0.152, 9.573], [0.993, 6.736, 7.085], [1.306, 1.615, 4.319], [6.786, 9.105, 4.014], [2.267, 4.616, 0.459], [6.112, 3.437, 6.598], [9.042, 6.495, 3.893], [8.244, 5.976, 0.105], [2.431, 2.418, 8.775], [6.462, 8.03, 6.717], [2.175, 1.81, 2.073], [9.66, 4.231, 3.203], [5.16, 4.981, 4.972], [5.07, 3.35, 3.234], [3.933, 1.295, 10.194], [8.577, 2.78, 10.103], [3.635, 0.555, 7.916], [6.649, 2.339, 0.924], [4.292, 4.525, 9.737], [1.352, 2.086, 6.641], [1.988, 8.141, 0.803], [5.844, 7.184, 2.647], [3.655, 7.632, 3.576], [10.386, 9.98, 8.445], [9.413, 0.651, 6.577], [6.281, 9.089, 9.569], [1.778, 10.158, 3.022], [8.165, 8.757, 1.446], [10.008, 6.129, 1.702], [10.067, 8.698, 4.099], [9.708, 0.799, 1.847], [7.767, 5.244, 2.295], [2.976, 3.791, 6.966], [10.338, 4.946, 6.09], [6.075, 5.177, 0.657], [10.0, 7.496, 10.212], [3.004, 8.853, 7.094], [7.511, 4.691, 5.177], [9.204, 2.57, 5.299]]}}, "run_times": ["melt and quench on the learned potential PET-MAD-S 1.6 (with VASP's single points, to correct its pressure), 6 runs (97 to 104 atoms): 2,837 to 10,269 s each on 4 vCPUs (AMD EPYC, Intel Xeon).", "r²SCAN+rVV10 relaxation in VASP, 6 runs (97 to 104 atoms): 377 to 846 s each on 16 vCPUs (AMD EPYC, Intel Xeon).", "r²SCAN response to a field in VASP, 4 runs (97 to 104 atoms): 661 to 1,809 s each on 16 vCPUs (AMD EPYC, Intel Xeon).", "r²SCAN+rVV10 force constants in VASP, 4 runs (97 to 104 atoms): 599 to 1,146 s each on 16 vCPUs (AMD EPYC).", "r²SCAN+rVV10 elastic constants in VASP, 5 runs (97 to 104 atoms): 866 to 1,236 s each on 16 vCPUs (AMD EPYC, Intel Xeon).", "HSE06 levels in VASP, 4 runs (97 to 104 atoms): 121 to 234 s each on 16 vCPUs (AMD EPYC, Intel Xeon).", "r²SCAN optical spectrum in VASP, 4 runs (97 to 104 atoms): 388 to 725 s each on 16 vCPUs (AMD EPYC, Intel Xeon).", "r²SCAN+rVV10 elastic constants in VASP, with no result: 778 s on 16 vCPUs (AMD EPYC)."]}